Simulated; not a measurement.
{"material": "amorphous As₈Se₉₂", "nominal_atomic_percent": {"As": 8.0, "Se": 92.0}, "how_its_cells_were_made": "A learned potential (a NEP) cooled 6 melts of about 100 atoms (starting temperature 1200 K) at 0.7 K/ps, under 0.3 GPa, and another, PET-MAD, annealed them. VASP, in r²SCAN+rVV10 without spin, then relaxed each glass's atoms and volume at 0 K. The melts were cooled under a load, which was chosen to bring six trial glasses near their measured densities. So fast a quench leaves more disorder than a real glass has, and the composition may really crystallise or unmix.", "cell": "Number 2 of 6. One cell's values scatter about the glass's.", "atoms_in_the_cell": {"As": 8, "Se": 92}, "structure": {"method": "A learned potential's quench, last relaxed in r²SCAN+rVV10 by our DFT code.", "cubic_cell_side_angstrom": 14.546, "positions_angstrom": {"As": [[2.65, 3.2, 9.32], [7.62, 11.09, 5.35], [14.51, 8.91, 2.29], [8.55, 4.75, 9.19], [14.14, 2.34, 12.8], [0.01, 5.18, 14.39], [3.99, 6.82, 12.68], [11.19, 8.02, 6.76]], "Se": [[9.52, 12.29, 0.51], [5.84, 11.75, 6.92], [8.12, 13.64, 13.68], [3.28, 5.22, 6.24], [7.55, 1.12, 0.19], [5.96, 7.59, 11.52], [14.43, 5.01, 3.24], [11.83, 5.81, 7.53], [13.65, 1.29, 3.53], [14.29, 9.63, 8.39], [6.03, 5.14, 1.03], [14.12, 1.14, 7.83], [11.72, 7.11, 10.98], [2.62, 3.84, 11.65], [0.15, 12.37, 1.11], [10.25, 0.13, 2.93], [5.15, 8.41, 2.48], [12.13, 1.02, 1.77], [3.01, 12.45, 9.28], [5.26, 8.28, 5.91], [5.77, 7.9, 8.16], [10.24, 3.95, 0.31], [7.78, 12.98, 4.02], [12.51, 9.26, 11.35], [0.32, 2.56, 9.57], [3.97, 13.72, 12.27], [5.27, 13.82, 2.19], [2.71, 8.91, 12.97], [7.95, 8.8, 8.31], [1.24, 9.33, 6.57], [6.78, 11.57, 10.02], [4.33, 10.49, 5.67], [1.77, 7.4, 1.64], [7.06, 5.59, 12.15], [2.6, 0.06, 4.56], [9.24, 5.81, 1.29], [10.89, 12.93, 6.06], [3.11, 2.92, 6.22], [2.62, 2.32, 3.94], [4.89, 14.05, 4.56], [13.1, 3.41, 4.35], [11.31, 10.65, 9.84], [4.69, 10.25, 13.19], [0.17, 11.0, 13.77], [13.23, 6.28, 9.34], [7.72, 8.97, 0.11], [3.57, 0.98, 9.37], [8.09, 10.84, 1.65], [6.76, 4.71, 6.14], [10.19, 12.0, 11.4], [3.08, 7.98, 3.52], [8.24, 10.88, 11.88], [4.23, 2.25, 14.43], [0.23, 13.6, 11.33], [4.01, 12.25, 14.13], [7.9, 13.38, 9.11], [3.38, 10.11, 9.43], [10.32, 9.15, 3.39], [0.3, 7.44, 5.53], [1.53, 9.36, 10.61], [12.93, 5.8, 1.59], [2.3, 6.14, 11.09], [10.53, 1.5, 8.86], [6.12, 6.34, 3.02], [3.76, 4.29, 0.9], [8.67, 2.79, 13.5], [8.41, 3.36, 7.26], [1.59, 12.61, 7.41], [13.46, 9.21, 0.14], [13.22, 4.51, 12.47], [1.0, 5.66, 6.86], [13.07, 13.58, 12.94], [9.7, 1.89, 4.36], [10.3, 3.39, 10.23], [7.11, 0.83, 10.13], [12.12, 2.16, 7.22], [12.58, 11.59, 5.15], [5.67, 1.54, 8.42], [6.51, 4.1, 10.42], [1.4, 10.91, 2.45], [11.51, 7.42, 4.43], [8.87, 7.48, 6.54], [3.47, 0.45, 1.25], [1.92, 0.3, 12.48], [0.36, 2.91, 0.53], [11.9, 10.89, 3.01], [9.46, 11.36, 7.03], [14.04, 12.03, 8.27], [8.07, 3.16, 3.17], [6.22, 3.03, 4.61], [9.6, 7.65, 14.29], [12.02, 1.18, 12.76]]}}, "density": {"method": "The volume that VASP's r²SCAN+rVV10 gave after the learned potential's quench.", "known_error": "It was about 4% under the measured density in 32 chalcogenide glasses and films.", "g_per_cm3": 4.24}, "thermal_conductivity": {"method": "Calculated by the harmonic theory of Allen and Feldman, in r²SCAN+rVV10 without spin, by our plane-wave PAW DFT code. That relaxed the cell's atoms again at its volume, to 0.003 eV/Å, and found its force constants by perturbation theory, at 300 eV and Γ. They were interpolated to 4×4×4 wavevectors, with the long-ranged forces of the Born charges. A mode's diffusivity sums its couplings to the others by the heat flux, and we gave that sum's delta function a Gaussian's standard deviation of 0.34 meV, which is four spacings of the lower half of the modes. The modes have Bose–Einstein statistics, and the structure is frozen at every temperature. Anharmonicity, the long free paths of sound waves, any electrons' heat and a film's interfaces are left out.", "known_error": "It usually reads low, and it failed its check on changes. For about 35 chalcogenide glasses and films at room temperature, it gave a median of about 0.75 of the measured value, and 0.6 to 1.15 for eight in ten. Most bulk selenides read about 0.7, as did Ge₂Sb₂Te₅, the best-measured film, while one laboratory's films and two Te-rich glasses mostly read high. It followed the changes among bulk Ge–Ga–Se glasses, but among like tellurides it did worse than assuming none. Other temperatures are unchecked, and many such glasses soften or crystallise below 600 K.", "cautions": ["Some of these results are doubtful; see the notes after them."], "at_300_k_w_per_m_k": 0.132, "along_x_y_and_z_at_300_k_w_per_m_k": [0.118, 0.167, 0.111], "by_temperature_w_per_m_k": {"100 K": 0.122, "150 K": 0.128, "200 K": 0.13, "250 K": 0.131, "300 K": 0.132, "400 K": 0.133, "500 K": 0.133, "600 K": 0.133}, "notes_on_the_results": {"cautions": ["In this cell, some interpolated modes away from Γ are imaginary, and are left out."]}}, "dielectric_response": {"method": "Perturbation theory in r²SCAN+rVV10 by our DFT code, on one shifted k-point, with the ions' part from the harmonic modes at Γ. One soft mode can dominate that part in a cell.", "known_error": "These weren't checked against measurements, and defect levels in a quenched cell's gap can inflate them. In 99 chalcogenide cells the electronic constant was a median 6% above that of a method in VASP, and the static one 9%.", "electronic_dielectric_constant": 7.7, "static_dielectric_constant": 11.9, "mean_born_charges_e": {"As": 1.75, "Se": -0.15}}, "run_times": ["r²SCAN+rVV10 relaxation, perturbation theory with a field and Allen–Feldman sums in our DFT code (100 atoms): 1,241 s on 16 vCPUs (AMD EPYC)."]}